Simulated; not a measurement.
{"title": "A matched pair for the selective deposition of HfO₂: Hf(OtBu)₄, with pyridine as the inhibitor, on Cu(111) and on Si₃N₄", "precursor": "Hf(OtBu)₄ [tetrakis(tert-butoxo)hafnium]", "inhibitor": "pyridine", "co-reactant": "H₂O [water]", "series": ["Selective deposition: Hf(OtBu)₄ [tetrakis(tert-butoxo)hafnium], after each inhibitor, on two surfaces. The first is bare Cu(111), and the second is amorphous Si₃N₄ with 4.3 NH₂ and 4.3 NH per nm²"], "method": "Plane-wave PAW DFT, on periodic slabs. Learned potentials quenched any glass and proposed the poses and paths, and r²SCAN+rVV10 refined the lowest, so it gives the structures, bond lengths and charges. The other functionals' energies are single points on those structures, with hybrids only where the slab has a gap. A lower pose or path may exist, and only a few sorts of first reaction were searched. On a layer those were up to three sorts at what is left of the surface, and one attack on the inhibitor.", "known_errors": "Such calculations failed our test of whether they predict a measured selectivity. A kinetic rule, which we fixed beforehand, turned their energies into a call of growth on one surface, on the other, or with no selectivity. It was right for 22 of 50 published cases (44%), where always saying “no selectivity” is right for 25. Of the 25 selective cases it got 6 and had 3 backwards, and it called 9 of the other 25 selective. Where all the functionals agreed it was right for 19 of 38. On 24 further cases it got 11, as does that same guess. This tests the slabs, the energies and that rule together, and says nothing of any one energy's accuracy. The simpler comparisons of rates that are given here weren't tested themselves, and neither they nor the methods' agreement should be read as a forecast of whether or where a film grows. Each surface is one small, ideal patch, which is taken to stay as it is. A rate is that of the most reactive site that was found, however scarce, so a face with few such sites can seem as reactive as one with many. Steps, grain boundaries, dirt, later reactions, the precursor's decomposition in the gas and the growth of nuclei are left out, so a ratio of first steps' rates isn't a film's selectivity. This method's transition states missed our check against measurements: r²SCAN+rVV10 put 18 of 19, mostly of small molecules on silicon and metals, lower against the gas than experiments do, and was off by 0.38 eV on average (76% of their mean size, or 3.7 decades in a rate at 250 °C), and rev-vdW-DF2 by 0.30 eV (59%). A second check judged r²SCAN+rVV10's mean errors by pass marks that we fixed beforehand. Its measurements are mostly of small molecules, and its desorptions mostly of weakly bound ones, near 200 K. The 55 free-energy barriers to desorption from metals were 22% off, mostly too high, which passes, but is no better than guessing one value for all (rev-vdW-DF2 was 30% off, mostly too low, and misses). Without Au and Ag r²SCAN+rVV10's error is 32%, which would miss. The 31 on bare oxides and graphite were 18% off, which passes (rev-vdW-DF2 was 29% off, and misses). The 20 prefactors of desorption were 1.5 decades off, mostly too high, which only just passes, but is no better than guessing one value for all. The 16 free-energy barriers to a first reaction on metals were 26% off, mostly too low, which misses (rev-vdW-DF2 was 26% off, mostly too low, and misses). The 14 free-energy barriers to a layer's decomposition on metals were 51% off, mostly too high, which misses, and is no better than guessing one value for all (rev-vdW-DF2 was 50% off, and misses). The worst was four times too high, in a perfect layer that left its fragments no free site, and 3 more layers gave no value. The 10 chances that a precursor reacts at a collision were 4.2 decades off, too high in 8, which misses, and is no better than guessing one value for all (rev-vdW-DF2 was 4.0 decades off, too high in 8, and misses). About half of those references are our estimates from the dose that saturates a face, whereas the calculation is for its best site. The 12 chances that H₂ or CH₄ reacts at a collision with a metal were 1.6 decades off, too high in 12, which passes (rev-vdW-DF2 was 1.0 decades off, too high in 10, and passes). The 43 full layers' densities were 27% off, which misses. On metals the outcome was right for 42 of 43 molecules that react on heating, and 18 of 27 that leave whole, which misses. Another 5 of its slowest cases hadn't ended. No rate was checked for a precursor of Mo, Ru or Hf, on a native oxide, or for any precursor on a layer. The Si₃N₄ slab isn't in its lowest form. The values here count from the slab as it was prepared, unless they say otherwise.", "definitions": "Energies are electronic ones, in eV, with no zero-point term. A binding energy, a top and a reaction energy count from the surface and the molecule apart, and are negative where they lie lower. A reaction's top is its highest saddle, or what stands in for one, and its products may lie higher still. Its barrier is that top above the whole molecule's bound state, as it's given. No barrier was searched between that state and the gas or a path's start, so the desorption barrier is taken as the binding's size. A reaction's values are those of the site where its path was followed, and its product may lie lower at another. A table of the fastest reaction's rates takes each method's own fastest at each temperature. But on a layer each reaction's way in from the gas was followed too, and gives the top where it's the harder step. A layer's loss counts from the intact layer, with any co-reactant apart. It's that of one of the better-held molecules, so a weaker one may go sooner, and the last ones later. A method that has no value for it is given r²SCAN+rVV10's in the fates. Those and the uptakes are a freshly dosed layer's, before any co-reactant. A star marks what is bound to the surface, and ·H a molecule or ligand that has taken up a hydrogen.", "rates": {"about": "Rates are by transition-state theory, from each named method's energies on r²SCAN+rVV10's structures, with a value for each temperature. The spread is the range of the methods' logarithms. rev-vdW-DF2 and optB88-vdW are close kin, so their agreement shows little. Gases are ideal, with their translation, rigid rotation, symmetry number and spin. Calculated vibrations are r²SCAN+rVV10's harmonic ones, of the whole molecule and of the surface's light atoms that it engages. A small imaginary one counts as real, and any under 50 cm⁻¹ is raised to that. Estimated vibrations come from a rule of ours, which turns a gas's rigid motions into soft vibrations and is fitted to calculated ones, so their prefactors are only typical ones. On 919 calculated states, most of them outside that fit, it misses the free energy's thermal part by 12% on average (about 13-fold in a rate at 280 °C), and by far more with bulky ligands, so it's shifted to match a like calculated state where there is one. For a bulky precursor that is bonded or reacting on an insulator's layer, that shift instead comes from fits of ours to how tightly its structure is held, made on about 4,000 calculated states. With each face left out in turn, they miss those states' thermal part by 5% on average (about threefold in a rate at 250 °C). They're less sure in the most crowded states, and at a top that is no saddle. On a conductor's layer the same fits are used, and are less sure, since they were made on insulators. They're corrected there by half of their mean miss on the clean face, for that precursor or else for others. Every site is taken to cover 0.2 nm², to match the calculated one, to ignore its neighbours and to trap each molecule that strikes it while it's empty. Desorption follows from that by detailed balance. “At once” marks a constant over kT/h, about 10¹³ s⁻¹, where this theory fails and no spread is given. A reaction's rate is how fast an unreacted site is converted for good, if that were its only reaction. A product can fall back until its by-product leaves, or until a further step uses it up, which is assumed to take a second. Only the time that a site spends unreacted is counted, so a rate can exceed that step's. A layer's group that leaves as a molecule counts as lost only once it's in the gas. An H atom that splits off an arriving molecule on a metal is assumed not to return. The rate includes the wait for a molecule, so it can't exceed the collisions, and methods that all reach that limit may still differ on the barrier. Tunnelling, other conformers and a weakly bound molecule's free gliding are left out, so the spread isn't the whole error. These are single steps on an ideal face, and not rates of growth.", "celsius": [150, 250, 350], "pressures_Pa": {"precursor": 10, "inhibitor": 100, "co-reactant": 100}}, "surfaces": {"Cu(111)": {"is": "bare Cu(111)", "work_function_eV": {"r²SCAN+rVV10": 4.94}}, "Si₃N₄": {"is": "amorphous Si₃N₄ with 4.3 NH₂ and 4.3 NH per nm²", "note": "This is one patch of 1.2 nm² of one glass, whose sites differ from each other and from other patches'. Its top has tetrahedra that share an edge, which may be unusually reactive.", "slab's_band_edges_from_the_vacuum_eV": {"r²SCAN+rVV10": {"highest_filled": -4.53, "lowest_empty": -0.76}, "HSE06-D3(BJ)": {"highest_filled": -5.15, "lowest_empty": -0.75}}}}, "precursor_on_the_clean_surfaces": {"Cu(111)": {"cell": "1.48 nm², 108 atoms before the gas, 3×3 k-points and 540 eV", "whole_molecule": {"held_by": "4 bonds between its Hf and the face's Cu and 2 bonds between its O and the face's Cu", "shortest_distances_Å": {"its Hf to the face's Cu": 2.94, "its O to the face's Cu": 2.05}, "its_most_stretched_bond": "Hf–O, by 10%", "bader_charge_of_the_bound_molecule_e": -0.1, "binding_energy_eV": {"r²SCAN+rVV10": -1.62, "rev-vdW-DF2": -0.87, "optB88-vdW": -1.29, "spread": "0.75 eV (46%)"}, "vibrations": "calculated", "desorption": {"log10_prefactor_per_second_at_250_C": 22.0, "log10_rate_constant_per_second": {"r²SCAN+rVV10": [2.8, 6.5, 8.9], "rev-vdW-DF2": [11.7, "at once", "at once"], "optB88-vdW": [6.7, 9.7, 11.6], "spread": [8.9, null, null]}}}, "fastest_reaction_by_r²SCAN+rVV10_at_250_C": {"equation": "Hf(OtBu)₄ → Hf(OtBu)₃* + OtBu*", "doubts": ["Some of these results are doubtful; see the notes after them."], "sort": "scission of its Hf–OtBu bond", "lengths_at_its_top_Å": {"Hf–O, parting": 3.09}, "bader_charge_of_the_gas's_atoms_at_its_end_e": -0.12, "barrier_eV": {"r²SCAN+rVV10": 0.59, "rev-vdW-DF2": 0.52, "optB88-vdW": 0.53, "spread": "0.07 eV (12%)"}, "top_eV": {"r²SCAN+rVV10": -1.03, "rev-vdW-DF2": -0.35, "optB88-vdW": -0.76, "spread": "0.68 eV (66%)"}, "reaction_energy_eV": {"r²SCAN+rVV10": -1.97, "rev-vdW-DF2": -1.26, "optB88-vdW": -1.66, "spread": "0.71 eV (36%)"}, "vibrations": "calculated", "log10_prefactor_per_second_at_250_C": 13.8, "notes_on_the_results": {"doubts": ["By r²SCAN+rVV10 at 250 °C its product mostly falls back, so its rate rests on the assumed further step, and would be higher if that is quicker, as when its parts move apart on the metal or one of them desorbs.", "On its path the molecule comes near its periodic image, so the values include that contact.", "Its reaction energy is that of a lower form of the product, to which no way was calculated."]}}, "log10_rate_of_the_fastest_reaction_per_site_per_second": {"r²SCAN+rVV10": [4.1, 3.0, 0.1], "rev-vdW-DF2": [-1.0, -3.8, -5.7], "optB88-vdW": [3.6, 0.0, -2.5], "spread": [5.1, 6.8, 5.8]}, "other_reactions": [{"equation": "Hf(OtBu)₄ → C₁₆H₃₅HfO₄* + H*, by C–H scission", "doubts": ["Some of these results are doubtful; see the notes after them."], "r²SCAN+rVV10": {"reaction_energy_eV": -1.03}, "notes_on_the_results": {"doubts": ["Its reaction energy is that of a lower form of the product, to which no way was calculated."]}}]}, "Si₃N₄": {"cell": "2.33 nm², 210 atoms before the gas, 1×1 k-points and 540 eV", "whole_molecule": {"held_by": "2 bonds between its Hf and the face's N and 1 hydrogen bond between its O and the face's H", "shortest_distances_Å": {"its Hf to the face's N": 2.39, "its O to the face's H": 1.94}, "its_most_stretched_bond": "Hf–O, by 8%", "bader_charge_of_the_bound_molecule_e": -0.11, "binding_energy_eV": {"r²SCAN+rVV10": -1.5, "rev-vdW-DF2": -1.13, "optB88-vdW": -1.64, "HSE06-D3(BJ)": -1.54, "ωB97M-V": -1.7, "spread": "0.57 eV (38%)"}, "vibrations": "calculated", "desorption": {"log10_prefactor_per_second_at_250_C": 24.1, "log10_rate_constant_per_second": {"r²SCAN+rVV10": [7.4, 10.6, 12.7], "rev-vdW-DF2": [11.8, "at once", "at once"], "optB88-vdW": [5.6, 9.2, 11.6], "HSE06-D3(BJ)": [6.9, 10.2, 12.4], "ωB97M-V": [5.0, 8.6, 11.1], "spread": [6.8, null, null]}}}, "fastest_reaction_by_r²SCAN+rVV10_at_250_C": {"equation": "N–H* + Hf(OtBu)₄ → N–Hf(OtBu)₃* + tBuOH", "sort": "exchange of its OtBu with the face's N–H", "lengths_at_its_top_Å": {"N–H, parting": 1.28, "H–O, forming": 1.25, "Hf–N, forming": 2.27}, "barrier_eV": {"r²SCAN+rVV10": 0.52, "rev-vdW-DF2": 0.48, "optB88-vdW": 0.52, "HSE06-D3(BJ)": 0.53, "ωB97M-V": 0.63, "spread": "0.15 eV (29%)"}, "top_eV": {"r²SCAN+rVV10": -0.98, "rev-vdW-DF2": -0.64, "optB88-vdW": -1.12, "HSE06-D3(BJ)": -1.01, "ωB97M-V": -1.07, "spread": "0.48 eV (49%)"}, "reaction_energy_with_the_by_product_in_the_gas_eV": {"r²SCAN+rVV10": -0.61, "rev-vdW-DF2": -0.39, "optB88-vdW": -0.69, "HSE06-D3(BJ)": -0.77, "ωB97M-V": -0.72, "spread": "0.38 eV (62%)"}, "desorption_barrier_of_the_by_product_eV": {"r²SCAN+rVV10": 0.7, "rev-vdW-DF2": 0.57, "optB88-vdW": 0.77, "HSE06-D3(BJ)": 0.62, "ωB97M-V": 0.8, "spread": "0.23 eV (33%)"}, "vibrations": "calculated", "log10_prefactor_per_second_at_250_C": 13.2}, "log10_rate_of_the_fastest_reaction_per_site_per_second": {"r²SCAN+rVV10": [4.0, 2.7, 1.1], "rev-vdW-DF2": [1.0, -0.6, -1.6], "optB88-vdW": [4.1, 3.7, 2.2], "HSE06-D3(BJ)": [4.1, 3.0, 1.4], "ωB97M-V": [4.1, 3.5, 1.9], "spread": [3.1, 4.3, 3.8]}}}, "inhibitor_on_the_clean_surfaces": {"Cu(111)": {"cell": "0.88 nm², 64 atoms before the gas, 4×4 k-points and 510 eV", "whole_molecule": {"held_by": "1 bond between its N and the face's Cu", "shortest_distances_Å": {"its N to the face's Cu": 2.07}, "bader_charge_of_the_bound_molecule_e": 0.04, "binding_energy_eV": {"r²SCAN+rVV10": -0.98, "rev-vdW-DF2": -0.78, "optB88-vdW": -0.84, "spread": "0.20 eV (20%)"}, "vibrations": "calculated", "desorption": {"log10_prefactor_per_second_at_250_C": 16.4, "log10_rate_constant_per_second": {"r²SCAN+rVV10": [6.1, 8.1, 9.4], "rev-vdW-DF2": [8.5, 10.0, 11.0], "optB88-vdW": [7.7, 9.4, 10.5], "spread": [2.4, 1.9, 1.6]}}}, "fastest_reaction_by_r²SCAN+rVV10_at_250_C": {"equation": "pyridine → C₅H₄N* + H*, by C–H scission", "doubts": ["Some of these results are doubtful; see the notes after them."], "sort": "scission of one of its C–H bonds", "lengths_at_its_top_Å": {"C–H, parting": 1.57}, "bader_charge_of_the_gas's_atoms_at_its_end_e": -0.69, "barrier_eV": {"r²SCAN+rVV10": 1.07, "rev-vdW-DF2": 1.16, "optB88-vdW": 1.27, "spread": "0.20 eV (19%)"}, "top_eV": {"r²SCAN+rVV10": 0.09, "rev-vdW-DF2": 0.39, "optB88-vdW": 0.43, "spread": "0.34 eV"}, "reaction_energy_eV": {"r²SCAN+rVV10": -0.76, "rev-vdW-DF2": -0.35, "optB88-vdW": -0.32, "spread": "0.44 eV (58%)"}, "vibrations": "calculated", "log10_prefactor_per_second_at_250_C": 12.6, "notes_on_the_results": {"doubts": ["By r²SCAN+rVV10 at 250 °C its H could return within a second, so its rate holds only if that H is carried off."]}}, "log10_rate_of_the_fastest_reaction_per_site_per_second": {"r²SCAN+rVV10": [1.1, 1.2, 1.3], "rev-vdW-DF2": [-2.3, -1.6, -1.1], "optB88-vdW": [-2.8, -2.0, -1.4], "spread": [3.9, 3.2, 2.7]}}, "Si₃N₄": {"cell": "1.16 nm², 105 atoms before the gas, 1×1 k-points and 510 eV", "whole_molecule": {"held_by": "1 bond between its N and the face's Si", "shortest_distances_Å": {"its N to the face's Si": 2.22}, "bader_charge_of_the_bound_molecule_e": 0.0, "binding_energy_eV": {"r²SCAN+rVV10": -0.68, "rev-vdW-DF2": -0.63, "optB88-vdW": -0.75, "HSE06-D3(BJ)": -0.72, "ωB97M-V": -0.72, "spread": "0.12 eV (18%)"}, "vibrations": "calculated", "desorption": {"log10_prefactor_per_second_at_250_C": 17.0, "log10_rate_constant_per_second": {"r²SCAN+rVV10": [10.3, 11.6, 12.4], "rev-vdW-DF2": [10.9, 12.1, 12.9], "optB88-vdW": [9.5, 10.9, 11.9], "HSE06-D3(BJ)": [9.8, 11.2, 12.1], "ωB97M-V": [9.8, 11.2, 12.1], "spread": [1.4, 1.2, 1.0]}}}, "reactions": "None was found, of the sorts that are searched."}}, "inhibitor_layers": {"Cu(111)": {"form": "a layer of C₅H₄N from pyridine, held by N–Cu and C–Cu bonds (pyridine → C₅H₄N* + ½ H₂)", "molecules_in_the_cell": 7, "molecules_per_nm2": 4.7, "height_Å": 5.3, "bonds_to_the_face": {"C–Cu": {"for_each_molecule": 1.7, "mean_Å": 2.06}, "N–Cu": {"for_each_molecule": 1.0, "mean_Å": 2.0}}, "share_of_the_face_hidden_from_above": 0.95, "widest_opening_from_above_Å": 1.0, "widest_opening_with_one_missing_Å": 2.7, "energy_of_adding_the_first_eV": {"r²SCAN+rVV10": -0.44, "rev-vdW-DF2": -0.2, "optB88-vdW": -0.22, "spread": "0.24 eV (55%)"}, "loss_by_H₂O": {"equation": "C₅H₄N* + H₂O → pyridine + OH*", "doubts": ["Some of these results are doubtful; see the notes after them."], "top_eV": {"r²SCAN+rVV10": 0.66, "rev-vdW-DF2": 0.75, "optB88-vdW": 0.67, "spread": "0.09 eV (14%)"}, "reaction_energy_with_the_by_product_in_the_gas_eV": {"r²SCAN+rVV10": 0.17, "rev-vdW-DF2": 0.15, "optB88-vdW": 0.19, "spread": "0.04 eV (24%)"}, "vibrations": "calculated", "log10_rate_per_molecule_per_second": {"r²SCAN+rVV10": [-5.6, -4.2, -3.2], "rev-vdW-DF2": [-6.6, -5.0, -3.9], "optB88-vdW": [-5.8, -4.3, -3.3], "spread": [1.0, 0.8, 0.7]}, "notes_on_the_results": {"doubts": ["A stretch of its way has no located saddle, and a higher one may lie there."]}}, "notes_on_the_results": {"doubts": ["At 200 °C, with the inhibitor at 100 Pa and what it gives off at 0.1 Pa, this layer's free energy is about 0.8 eV a cell above that of a layer of 2 molecules, by r²SCAN+rVV10 and a lone molecule's thermal terms. So it would fill only with more of the inhibitor, or less of that gas."]}}, "Si₃N₄": {"no_layer": "No layer was built, since by r²SCAN+rVV10 the whole molecule leaves within a second even at 100 °C, and no reaction that was found would leave a lasting product within an hour at 1 kPa and up to 400 °C."}}, "precursor_on_a_full_layer": {"Cu(111)": {"note": "These take the layer as given, though r²SCAN+rVV10 doesn't show it to stay at 350 °C.", "cell": "1.48 nm², with 178 atoms in the slab and its layer, 2×2 k-points and a cutoff of 540 eV", "whole_molecule": {"held_by": "no bond or hydrogen bond, going by distances", "shortest_distances_Å": {"its Hf to an inhibitor's H": 3.25}, "height_of_its_Hf_above_the_undisturbed_layer's_highest_heavy_atom_Å": 4.0, "bader_charge_of_the_bound_molecule_e": 0.01, "binding_energy_eV": {"r²SCAN+rVV10": -0.88, "rev-vdW-DF2": -0.73, "optB88-vdW": -1.17, "spread": "0.44 eV (50%)"}, "vibrations": "estimated", "desorption": {"log10_rate_constant_per_second": {"r²SCAN+rVV10": [11.7, "at once", "at once"], "rev-vdW-DF2": ["at once", "at once", "at once"], "optB88-vdW": [8.2, 10.7, 12.3]}}}, "fastest_reaction_by_r²SCAN+rVV10_at_250_C": {"equation": "Hf(OtBu)₄ → C₁₆H₃₅HfO₄* + H*, by C–H scission", "doubts": ["Its way in between the inhibitors wasn't followed all the way from the gas, and may have a higher point.", "Some of these results are doubtful; see the notes after them."], "sort": "scission of one of its C–H bonds", "lengths_at_its_top_Å": {"C–H, parting": 1.9}, "barrier_eV": {"r²SCAN+rVV10": 3.29, "rev-vdW-DF2": 3.44, "optB88-vdW": 3.43, "spread": "0.15 eV (5%)"}, "reaction_energy_eV": {"r²SCAN+rVV10": 2.04, "rev-vdW-DF2": 2.36, "optB88-vdW": 1.88, "spread": "0.48 eV (24%)"}, "vibrations": "estimated", "log10_prefactor_per_second_at_250_C": 11.4, "notes_on_the_results": {"doubts": ["By r²SCAN+rVV10 at 250 °C its H could return within a second, so its rate holds only if that H is carried off.", "The search moved inhibitors by up to 1.7 Å across the face, and the energies include that. No barrier to those moves was calculated, so the layer may block more than this shows."]}}, "log10_rate_of_the_fastest_reaction_per_site_per_second": {"r²SCAN+rVV10": [-33.2, -28.0, -24.4], "rev-vdW-DF2": [-36.9, -30.9, -26.8], "optB88-vdW": [-31.5, -26.6, -23.2], "spread": [5.4, 4.3, 3.6]}}}, "precursor_on_a_layer_with_one_molecule_missing": {"Cu(111)": {"note": "These take the layer as given, though r²SCAN+rVV10 doesn't show it to stay at 350 °C.", "cell": "1.48 nm², with 168 atoms in the slab and its layer, 2×2 k-points and a cutoff of 540 eV", "whole_molecule": {"held_by": "no bond or hydrogen bond, going by distances", "shortest_distances_Å": {"its Hf to an inhibitor's H": 3.22}, "height_of_its_Hf_above_the_undisturbed_layer's_highest_heavy_atom_Å": 3.2, "bader_charge_of_the_bound_molecule_e": -0.01, "binding_energy_eV": {"r²SCAN+rVV10": -0.97, "rev-vdW-DF2": -0.79, "optB88-vdW": -1.26, "spread": "0.47 eV (48%)"}, "vibrations": "estimated", "desorption": {"log10_prefactor_per_second_at_250_C": 20.8, "log10_rate_constant_per_second": {"r²SCAN+rVV10": [10.6, 12.6, "at once"], "rev-vdW-DF2": [12.8, "at once", "at once"], "optB88-vdW": [7.2, 9.8, 11.6], "spread": [5.6, null, null]}}}, "fastest_reaction_by_r²SCAN+rVV10_at_250_C": {"equation": "Hf(OtBu)₄ → C₁₆H₃₅HfO₄* + H*, by C–H scission", "doubts": ["Some of these results are doubtful; see the notes after them."], "sort": "scission of one of its C–H bonds", "lengths_at_its_top_Å": {"C–H, parting": 1.8}, "barrier_eV": {"r²SCAN+rVV10": 1.78, "rev-vdW-DF2": 1.94, "optB88-vdW": 1.97, "spread": "0.19 eV (11%)"}, "top_eV": {"r²SCAN+rVV10": 0.81, "rev-vdW-DF2": 1.15, "optB88-vdW": 0.71, "spread": "0.44 eV (54%)"}, "reaction_energy_eV": {"r²SCAN+rVV10": 0.4, "rev-vdW-DF2": 0.8, "optB88-vdW": 0.32, "spread": "0.48 eV (120%)"}, "vibrations": "estimated", "log10_prefactor_per_second_at_250_C": 11.9, "notes_on_the_results": {"doubts": ["By r²SCAN+rVV10 at 250 °C its H could return within a second, so its rate holds only if that H is carried off."]}}, "log10_rate_of_the_fastest_reaction_per_site_per_second": {"r²SCAN+rVV10": [-13.6, -12.0, -10.9], "rev-vdW-DF2": [-17.7, -15.3, -13.6], "optB88-vdW": [-12.5, -11.1, -10.1], "spread": [5.2, 4.2, 3.5]}}}, "comparison": {"about": "These are calculated steps on ideal slabs, and no forecast of whether or where a film grows, even where the methods agree. A rule that we built on such steps called 22 of 50 published cases of selective deposition rightly (44%), where always saying “no selectivity” gets 25. What follows comes from the same states as the rates above. The precursor's uptake is how often an empty site gains it for at least a second. Where the bound molecule stays that long, every collision is assumed to count, less any that a calculated saddle before that state turns back. Otherwise it's the collisions times the chance of its likeliest reaction that leaves its central atom there. It has a range where a product can fall back or carry that atom off, or where the whole molecule, if it ignored its neighbours, would fill most sites but leaves within a second, as the further step that uses that state up takes a second or no time. Where r²SCAN+rVV10 has a by-product leave within that second, its calculated exit is the further step, and gives no range. By our own criterion the inhibitor stays where a lone molecule takes the layer's form within 100 s at 100 Pa, and then can't return to the gas within a second. A form that loses an H to a metal, or an acidic one to a bare metallic nitride's N or a metal's adsorbed O (whose hop to the metal is assumed), stays instead unless it's over 0.2 eV uphill in free energy, with that H adsorbed or gone as H₂ at 0.1 Pa, and always where we lack the H's energy. The layer is then taken to be complete, unless heat removes one of its molecules, or takes one over the top of a scission on a metal (other than a β hydrogen's), within a second, which may only thin it, and the precursor then has no rate. Nor has it where a form that wouldn't last crosses such a top, or loses one of two fragments other than H, sooner than it returns to the gas. Otherwise, where no form stays the surface is taken to be clean, though a few molecules may still break there, and where only another form does, whose layer wasn't calculated, the precursor has no rate. A layer is full by our own cut-off on what a further molecule gains, and a missing molecule's site is as it was before the inhibitor came. Further bonds, cross-links and reactions of a molecule's leftover ligands are left out, and only a few sorts of loss were searched. A form that has given off a by-product is assumed not to return, though on a hydroxylated oxide it might, by taking a neighbouring OH's proton.", "the_inhibitor's_fate": {"Cu(111)": {"note": "These leave out its decomposition, which has no calculated rate.", "r²SCAN+rVV10": ["stays but may not fill its layer", "stays only if its by-product can't return", "doesn't stay"], "rev-vdW-DF2": ["doesn't stay", "doesn't stay", "doesn't stay"], "optB88-vdW": ["doesn't stay", "doesn't stay", "doesn't stay"]}, "Si₃N₄": {"r²SCAN+rVV10": ["doesn't stay", "doesn't stay", "doesn't stay"], "rev-vdW-DF2": ["doesn't stay", "doesn't stay", "doesn't stay"], "optB88-vdW": ["doesn't stay", "doesn't stay", "doesn't stay"], "HSE06-D3(BJ)": ["doesn't stay", "doesn't stay", "doesn't stay"], "ωB97M-V": ["doesn't stay", "doesn't stay", "doesn't stay"]}}, "log10_of_the_precursor's_uptake_on_Cu(111)_over_that_on_Si₃N₄": {"without the inhibitor": {"r²SCAN+rVV10": [0.0, 0.4, "-1.1 to 2.6"], "rev-vdW-DF2": [-2.0, "-3.2 to -0.3", "-4.1 to 0.2"], "optB88-vdW": [-0.5, "-3.7 to -0.7", "-4.7 to -0.3"], "spread": [2.0, 4.1, 3.6]}}, "at_250_C": {"the inhibitor": "By r²SCAN+rVV10, on Cu(111) the inhibitor stays only if its by-product can't return, and on Si₃N₄ it doesn't stay. On Cu(111) the layer's form lasts only if the H that it loses is carried off. On Cu(111) the full layer's free energy is about 1.2 eV a cell above that of the clean face, with its by-product at 0.1 Pa, so it may not fill. On Cu(111) no rate is given for the layer's loss by heat. By rev-vdW-DF2 and optB88-vdW, on Cu(111) it doesn't stay.", "without the inhibitor": "By r²SCAN+rVV10, on Cu(111) the precursor is taken up by reacting (Hf(OtBu)₄ → Hf(OtBu)₃* + OtBu*), at about 10^3 s⁻¹. On Si₃N₄ the precursor is taken up by reacting (N–H* + Hf(OtBu)₄ → N–Hf(OtBu)₃* + tBuOH), at about 10^3 s⁻¹. Its calculated uptake is within tenfold on the two by r²SCAN+rVV10, but left undecided between the two by rev-vdW-DF2 and optB88-vdW. It's over 1 s⁻¹ on both by r²SCAN+rVV10 and optB88-vdW."}}, "run_times": {"about": "Measured hours of all the calculations that this pair draws on, most of which other records share. A card is a GPU.", "programs": ["dft", "dft", "PET-MAD-S 1.6.0", "dft-python", "simple-dftd3 1.7"], "r²SCAN+rVV10": {"core_hours": 3960.89}, "rev-vdW-DF2": {"core_hours": 234.46}, "optB88-vdW": {"core_hours": 338.38}, "HSE06-D3(BJ)": {"core_hours": 0.11, "card_hours": 0.04}, "ωB97M-V": {"core_hours": 0.24, "card_hours": 0.14}, "searches, and other runs": {"core_hours": 880.65, "card_hours": 0.16}}}